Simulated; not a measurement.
{"formula": "NaTmGeO4", "space_group": "Pnma", "property": "band gap under pressure", "method": {"name": "r²SCAN, from cells of slightly less and more volume with the shape and atoms relaxed, at 0 K", "program": "our DFT code", "known_error": "In our tests of r²SCAN on nine mostly stiff crystals without moments, the gap's dE/d ln V was on average 1.0 eV from the measured one and its dE/dP 7 meV per GPa, though a soft crystal's error per GPa can be many times that; none of those tests used our PAW files with 4f in the core."}, "notes": ["With 4f held in the core, the band edges are those of the other electrons, and the real crystal may have a 4f level between them.", "The remaining notes are on the crystal's structure and ground state.", "Tm is calculated as trivalent, with its 4f electrons held in the core, so their moment and levels are left out. Its PAW file is pslibrary's, regenerated with an added f projector that was set by agreement with VASP.", "Tm's empty 4f level may really lie below the conduction band, and narrow the gap.", "The gap in r²SCAN is usually too narrow, unless a real 4f level lies inside it."], "caution": "Some of these results are doubtful; see the notes after them.", "structure": {"cell": {"a": 11.272, "b": 6.344, "c": 5.231}, "sites": [["Na", "4a", 0, 0, 0], ["Tm", "4c", 0.2233, 0.25, 0.4951], ["Ge", "4c", 0.4022, 0.25, 0.0535], ["O", "4c", 0.0468, 0.25, 0.3279], ["O", "4c", 0.3888, 0.25, 0.7248], ["O", "8d", 0.1752, 0.5402, 0.7091]], "relaxed_in": "r²SCAN", "starting_structure": "a calculated one from the Materials Project"}, "values": {"gap_slope_with_pressure_meV_per_GPa": 34.4, "gap_slope_with_log_volume_eV": -3.54, "least_direct_gap_slope_with_log_volume_eV": null, "hydrostatic_bulk_modulus_GPa": 103}, "ground_state": {"method": "r²SCAN", "program": "our DFT code", "energy_above_hull_meV_per_atom": 0, "band_gap_eV": 4.42, "magnetic_order_without_4f_moments": "none"}, "notes_on_the_results": {"notes": ["With 2% less and more volume (steps of 0.02 in ln V), and the shape and atoms relaxed, the pressure changes by +2.15 and −1.97 GPa, which is a bulk modulus of 103 GPa. Each 1% of volume changes a by 0.29%, b by 0.40% and c by 0.32%.", "The r²SCAN gap changes by +70 meV when squeezed and by −72 meV when stretched, so dE/d ln V is −3.54 eV and dE/dP is 34.4 meV per GPa.", "The least direct gap changes by +72 meV when squeezed and by −81 meV when stretched. Those make no single slope. The squeezed side alone gives a dE/d ln V of −3.60 eV and the stretched side −4.06, and neither counts as a result."]}, "run_times": {"this_property": ["Our DFT code, r²SCAN relaxation in a fixed cell, 6 runs (28 atoms, 108 k-points): from 18 s (2 steps) to 35 s (5 steps) on 16 vCPUs (AMD EPYC), summing to 2.5 min.", "Our DFT code, r²SCAN single point with band energies, 3 runs (28 atoms, 24 k-points, bands at 29 k-points): 10 to 12 s each on 16 vCPUs (AMD EPYC), summing to 33 s.", "Together these used 49 vCPU-minutes."]}}